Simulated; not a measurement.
{"formula": "BaLa2IrO6(O2)", "space_group": "P2/m", "property": "phonon spectrum", "method": {"name": "harmonic phonons by finite displacements in r²SCAN", "program": "The DFT code for the forces and phonopy 4.13 for the interpolation, with our own scripts for the force constants and sums", "known_error": "In our tests of r²SCAN on magnetic insulators, mostly with a U, the highest optical frequency at Γ, without any longitudinal shift, was typically 1% from the measured one and at worst 35% (17 crystals), and the entropy, which lacks the spins' part, up to 22% too low (4)."}, "notes": ["The force constants are from frozen waves at 8 distinct wavevectors, on a superlattice that is at least 8 Å across.", "The LO–TO splitting is from Born charges and ε∞ found by perturbation theory with PBEsol+U, on the crystal as relaxed in PBEsol+U, with a U of 2.5 eV on Ir, so the longitudinal modes and the highest frequency are less sure than the rest.", "On a superlattice under 10 Å across the displacements may be off by 5% or more, since it has few of the long waves on which they rest.", "The sums over the modes are given whether or not the crystal survives to each temperature, and leave out anharmonicity, thermal expansion and the spins' part.", "An instability between the calculated wavevectors could be missed, as could a weak one to a uniform strain.", "The Debye temperature is that of a Debye spectrum with the same mean frequency, and can lie far from the usual one, which rests on the sound waves.", "The dispersion's lines are in the reciprocal axes of the conventional cell, and run from Γ up to the wave that doubles the primitive cell. A point with * is interpolated, which is least sure for the lowest branches, and can make a real mode imaginary. At ζ = 0 the longitudinal modes have their shift for that direction. On a superlattice under 10 Å across, a low mode with * can be off by half or more, as one was in our test of HfVGe.", "Wavevectors q are in the reciprocal axes of the conventional cell.", "The values leave out spin–orbit coupling.", "The remaining notes are on the crystal's structure and ground state.", "With spin–orbit coupling a gap in r²SCAN is usually too narrow, so it needn't be nearer the real one than the gap without.", "The magnetic orders were compared without spin–orbit coupling, which is strong on Ir, and can change which is lowest.", "r²SCAN can choose the wrong magnetic order, or give one to a crystal that really has none."], "caution": "The crystal's structure or ground state is in some doubt; see the notes after the results.", "structure": {"cell": {"a": 4.39, "b": 5.42, "c": 7.226, "beta": 107.24}, "sites": [["Ba", "1a", 0, 0, 0], ["La", "2n", 0.3352, 0.5, 0.7004], ["Ir", "1g", 0.5, 0, 0.5], ["O", "2m", 0.3911, 0, 0.742], ["O", "2n", 0.167, 0.5, 0.001], ["O", "4o", 0.2081, 0.2632, 0.3864]], "relaxed_in": "r²SCAN", "starting_structure": "a calculated one from the Alexandria database"}, "values": {"has_imaginary_modes": false, "highest_frequency_cm-1": 906, "optical_frequencies_at_gamma_cm-1": [71, 87, 103, 107, 108, 127, 136, 140, 149, 171, 197, 218, 225, 256, 289, 291, 303, 321, 324, 329, 350, 362, 363, 411, 418, 446, 520, 540, 573, 579, 628, 716, 906], "frequencies_at_zone_boundary_cm-1": {"q = (0, 1/2, 0)": [42, 66, 68, 75, 86, 107, 109, 122, 129, 145, 153, 171, 225, 225, 242, 260, 265, 270, 292, 303, 321, 327, 341, 369, 376, 408, 415, 419, 424, 476, 556, 560, 621, 682, 705, 905], "q = (0, 0, 1/2)": [50, 59, 66, 76, 94, 100, 104, 110, 123, 136, 143, 162, 173, 179, 220, 232, 239, 285, 306, 321, 325, 336, 354, 356, 362, 363, 406, 436, 445, 539, 561, 564, 579, 667, 713, 906], "q = (1/2, 1/2, 1/2)": [56, 65, 89, 99, 111, 112, 117, 118, 136, 150, 157, 196, 199, 210, 244, 252, 256, 258, 281, 294, 303, 306, 342, 356, 370, 391, 398, 426, 447, 540, 555, 558, 629, 639, 658, 905], "q = (0, 1/2, 1/2)": [56, 63, 81, 90, 92, 100, 104, 123, 132, 150, 163, 184, 190, 229, 234, 246, 268, 270, 284, 311, 327, 328, 335, 372, 384, 402, 407, 422, 425, 488, 536, 601, 624, 680, 693, 905], "q = (1/2, 0, 1/2)": [59, 70, 87, 90, 99, 109, 109, 122, 127, 131, 169, 174, 183, 195, 211, 223, 241, 248, 290, 299, 302, 315, 317, 344, 376, 384, 409, 427, 447, 556, 558, 558, 569, 647, 694, 906], "q = (1/2, 1/2, 0)": [64, 71, 93, 94, 97, 98, 118, 137, 141, 148, 157, 196, 201, 210, 243, 247, 253, 265, 281, 283, 301, 315, 338, 354, 372, 386, 405, 428, 449, 537, 554, 558, 628, 638, 656, 905], "q = (1/2, 0, 0)": [66, 74, 90, 91, 98, 104, 115, 132, 134, 139, 158, 170, 173, 188, 219, 222, 237, 255, 293, 299, 303, 313, 319, 347, 365, 374, 415, 439, 445, 548, 558, 559, 569, 649, 693, 906]}, "dispersion_cm-1": {"(ζ, 0, 0)": {"ζ = 0": [0, 0, 0, 72, 87, 104, 107, 127, 127, 136, 140, 149, 171, 197, 218, 244, 256, 289, 291, 303, 321, 328, 329, 362, 363, 383, 411, 418, 446, 539, 540, 573, 579, 659, 716, 906], "ζ = 1/4*": [45, 57, 74, 87, 91, 102, 103, 119, 132, 140, 155, 165, 171, 183, 217, 236, 251, 275, 293, 295, 313, 321, 322, 351, 371, 373, 412, 431, 445, 541, 546, 572, 578, 649, 706, 906], "ζ = 1/2": [66, 74, 90, 91, 98, 104, 115, 132, 134, 139, 158, 170, 173, 188, 219, 222, 237, 255, 293, 299, 303, 313, 319, 347, 365, 374, 415, 439, 445, 548, 558, 559, 569, 649, 693, 906]}, "(0, ζ, 0)": {"ζ = 0": [0, 0, 0, 71, 87, 103, 107, 108, 127, 140, 149, 171, 190, 197, 225, 236, 256, 289, 291, 304, 324, 329, 350, 360, 362, 397, 411, 418, 446, 520, 540, 573, 628, 629, 716, 906], "ζ = 1/4*": [31, 40, 59, 84, 92, 96, 107, 110, 128, 136, 161, 179, 210, 212, 225, 247, 250, 279, 290, 318, 320, 330, 340, 365, 374, 403, 410, 416, 437, 494, 551, 564, 625, 656, 713, 905], "ζ = 1/2": [42, 66, 68, 75, 86, 107, 109, 122, 129, 145, 153, 171, 225, 225, 242, 260, 265, 270, 292, 303, 321, 327, 341, 369, 376, 408, 415, 419, 424, 476, 556, 560, 621, 682, 705, 905]}, "(0, 0, ζ)": {"ζ = 0": [0, 0, 0, 83, 87, 104, 107, 114, 127, 136, 140, 168, 171, 197, 218, 230, 256, 291, 303, 313, 321, 329, 350, 355, 362, 363, 411, 429, 446, 540, 544, 573, 579, 651, 716, 906], "ζ = 1/4*": [30, 35, 56, 79, 86, 102, 106, 112, 126, 136, 142, 165, 172, 189, 219, 231, 246, 288, 305, 321, 323, 329, 352, 356, 362, 363, 407, 433, 446, 540, 550, 571, 579, 659, 715, 906], "ζ = 1/2": [50, 59, 66, 76, 94, 100, 104, 110, 123, 136, 143, 162, 173, 179, 220, 232, 239, 285, 306, 321, 325, 336, 354, 356, 362, 363, 406, 436, 445, 539, 561, 564, 579, 667, 713, 906]}}, "density_of_states": {"bin_width_cm-1": 50, "percent_of_modes": [1, 12, 14, 9, 10, 8, 10, 8, 8, 0, 4, 5, 3, 3, 1, 0, 0, 0, 3]}, "mean_frequency_cm-1": 310, "mean_frequency_by_element_cm-1": {"Ba": 98, "La": 131, "Ir": 195, "O": 396}, "debye_temperature_of_the_mean_frequency_K": 595, "widest_gap_cm-1": 189, "branch_groups": [{"branches": 29, "range_cm-1": [0, 450], "kinetic_energy_percent": {"O": 60, "La": 21, "Ba": 10}}, {"branches": 6, "range_cm-1": [476, 716], "kinetic_energy_percent": {"O": 95}}, {"branches": 1, "range_cm-1": [905, 906], "kinetic_energy_percent": {"O": 100}}], "zero_point_energy_meV_per_atom": 57.6, "vibrational_free_energy_meV_per_atom": {"50 K": 57, "100 K": 55, "200 K": 43, "298 K": 23, "600 K": -78, "1000 K": -267}, "vibrational_entropy_J_per_K_mol_atoms": {"50 K": 2.2, "100 K": 6.9, "200 K": 16.2, "298 K": 23.6, "600 K": 39.0, "1000 K": 51.2}, "isochoric_heat_capacity_J_per_K_mol_atoms": {"50 K": 4.3, "100 K": 9.8, "200 K": 16.8, "298 K": 20.1, "600 K": 23.5, "1000 K": 24.4}, "isochoric_specific_heat_at_298_K_J_per_g_K": 0.329, "mean_on_site_force_constant_N_per_m": {"Ba": 92, "La": 169, "Ir": 715, "O": 180}, "rms_displacement_along_one_axis_at_298_K_Å": {"Ba": 0.091, "La": 0.075, "Ir": 0.064, "O": 0.089}, "rms_displacement_along_one_axis_at_0_K_Å": {"Ba": 0.038, "La": 0.033, "Ir": 0.027, "O": 0.059}, "rms_displacement_by_axis_at_298_K_Å": {"Ba": {"a": 0.085, "b": 0.075, "c": 0.112}, "La": {"a": 0.073, "b": 0.086, "c": 0.063}, "Ir": {"a": 0.071, "b": 0.055, "c": 0.066}, "O": {"a": 0.086, "b": 0.093, "c": 0.088}}}, "ground_state": {"method": "r²SCAN", "program": "dft", "energy_above_hull_meV_per_atom": 44, "magnetic_order": "antiferromagnetic"}, "notes_on_the_results": {"notes": ["The optical frequencies at Γ are without the shift of the longitudinal modes, which takes none above the highest.", "The zone's boundary is listed only where a wave doubles the cell. The softest mode there has 32% of its kinetic energy on Ir, 30% on Ba, 28% on La and 11% on O. Ba moves furthest.", "The forces are those of its calculated antiferromagnetic order at 0 K.", "The remaining notes are on the crystal's structure and ground state.", "Without a U, the gap in r²SCAN of a compound with moments on an open d shell can be several times too narrow."]}, "run_times": {"this_property": ["r²SCAN single point, 104 runs (spin-polarised): from 21 s (24 atoms, 192 k-points) to 5.7 min (48 atoms, 96 k-points) on 16 vCPUs, summing to 2.9 h.", "PBEsol+U single point (24 atoms, 36 k-points, spin-polarised): 15 s on 4 vCPUs (Intel Xeon).", "PBEsol+U single point, 2 runs (24 atoms, 144 k-points, spin-polarised): 14 to 15 s each on 16 vCPUs (Intel Xeon).", "PBEsol+U relaxation (24 atoms, 63 k-points, spin-polarised, 6 steps): 21 s on 16 vCPUs (Intel Xeon).", "PBEsol+U single point with band energies, 2 runs (24 atoms, 144 k-points, spin-polarised): 16 s (bands at 31 k-points) and 40 s (bands at 112 k-points) on 16 vCPUs.", "PBEsol+U DFPT permittivity and Born charges with their ground state (24 atoms, 144 k-points, further k-points of its own for the field's response, spin-polarised): 4.5 min on 16 vCPUs (Intel Xeon).", "phonopy, phonon spectrum and thermal properties from given force constants (12 atoms): 9 s on 4 vCPUs (Intel Xeon).", "phonopy, phonon density of states from given force constants (12 atoms): 4 s on 4 vCPUs (Intel Xeon).", "phonopy, phonon dispersion from given force constants (12 atoms): 2 s on 4 vCPUs (Intel Xeon).", "Together these used 49 vCPU-hours."]}}